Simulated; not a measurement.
{"formula": "HfIn3", "space_group": "I4/mmm", "property": "orbital make-up of the electronic states", "method": {"name": "r²SCAN, with Löwdin's projections of the states", "program": "our DFT code", "known_error": "In our tests on 61 crystals, our DFT code and VASP agreed within 0.05 eV on a centre and 1 point on a share nine times in ten, but another choice of orbitals often changes a share by 10 to 60% of itself, and typically moves a centre by 0.1 eV, or by 0.3 for an early metal's d and 0.7 for a metal's p."}, "notes": ["Our DFT code projects the states on free atoms' orbitals, made orthogonal by Löwdin's method, and our own script averages over energy, so counts and shares are approximate.", "A shell's centre is the mean energy of the middle 80% of its filled states, over all its element's atoms, and its marks are the means around their 10% and 90% points. Its count includes its share of the bonds, so a formally empty shell has one too.", "Energies are from the Fermi level, and states are counted down to −17 eV. A shell may have gaps between its marks, so its centre is a mean and needn't be a level. Weight in a distant band can pull a mark far out, and the centre too.", "Densities of states are of both spins, and are converged to about 5%, except beside narrow peaks and in dips. Those at the Fermi level are averaged over about 0.1 eV, so beside a steep edge they take in its tail.", "The rest of the states lies in shells that aren't named, such as most elements' outer s, or in no orbital, as between the atoms. Most metals' empty p shells aren't projected on, so their neighbours' counts and shares take in part of that weight.", "These states are calculated without spin–orbit coupling, which would split Hf 5d and In 5p."], "caution": "The crystal's structure or ground state is in some doubt; see the notes after the results.", "structure": {"cell": {"a": 4.243, "c": 9.794}, "sites": [["Hf", "2a", 0, 0, 0], ["In", "2b", 0, 0, 0.5], ["In", "4d", 0, 0.5, 0.25]], "relaxed_in": "r²SCAN", "starting_structure": "a calculated one from the Alexandria database"}, "values": {"filled_shells": {"Hf 5d": {"electrons_per_atom": 3.3, "centre_eV": -1.86, "lower_mark_eV": -5.6, "upper_mark_eV": -0.3}, "In 5s": {"electrons_per_atom": 1.0, "centre_eV": -5.68, "lower_mark_eV": -9.2, "upper_mark_eV": -2.0}, "In 5p": {"electrons_per_atom": 2.0, "centre_eV": -3.51, "lower_mark_eV": -8.0, "upper_mark_eV": -0.9}}, "states_at_the_fermi_level_per_eV_per_atom": 0.3, "mean_states_per_eV_per_atom_in_ranges_from_the_fermi_level": {"−1.5 to 0 eV": 0.58, "−0.3 to 0 eV": 0.35, "0 to 0.3 eV": 0.27, "0 to 1.5 eV": 0.4}, "shares_at_the_fermi_level_percent": {"Hf 5d": 60, "In 5p": 32, "In 5s": 5, "the rest": 3}, "states_at_the_fermi_level_per_eV_per_atom_of_its_element": {"Hf 5d": 0.71, "In 5s": 0.018, "In 5p": 0.13}}, "ground_state": {"method": "r²SCAN", "program": "our DFT code", "energy_above_hull_meV_per_atom": 41, "magnetic_order": "none"}, "notes_on_the_results": {"notes": ["Within 1.5 eV of the Fermi level the density of states, per eV and atom and averaged over about 0.1 eV, is highest (0.85) at −1.35 eV. It stays above half of that from −2.23 to −0.28 eV, which reaches beyond those 1.5 eV. Within 1.5 eV of the Fermi level it is lowest (0.24) at +0.40 eV.", "The remaining notes are on the crystal's structure and ground state.", "Learned potentials relaxed some other structures of this formula and put them higher, and DFT didn't calculate them, so one may still be lower."]}, "run_times": {"this_property": ["Our DFT code, r²SCAN single point with density of states (4 atoms, 9×9×9 k-mesh, 17×17×17 k-mesh for the density of states): 23 s on 4 vCPUs (AMD EPYC)."]}}